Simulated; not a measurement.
{"formula": "Cs2CuScCl6", "space_group": "Fm-3m", "property": "spin–orbit splittings at the band edges", "method": {"name": "r²SCAN with spin–orbit coupling", "program": "dft", "known_error": "In our tests on 11 semiconductors with no atom heavier than tellurium, r²SCAN's split-off energies were typically 5% under the measured ones (in Carrier and Wei, arXiv:cond-mat/0403409), while its gaps are usually too narrow, and its spin splittings have had only one test against measurement (Sakano et al., arXiv:1205.3005)."}, "notes": ["The bands, and so the gap, were made self-consistent with spin–orbit coupling, with no atom moved.", "The crystal has an inversion, which with time reversal keeps every level twofold, so no band's spins are split.", "The remaining notes are on the crystal's structure and ground state.", "r²SCAN binds monovalent Cu in halides too weakly against divalent Cu and the metal, by 0.3 to 0.5 eV for each Cu atom in our tests against measurement. So it makes the real CuCl, CuBr and CuI unstable, and halides with less Cu too stable.", "r²SCAN+rVV10 puts Cu's and Ag's filled d levels too high, so such a compound's gap is typically 1 to 2 eV too narrow, and can close."], "values": {"r²SCAN_gap_without_the_coupling_eV": 2.08, "r²SCAN_gap_with_the_coupling_eV": 2.05, "valence_top_at": "L", "conduction_bottom_at": "Γ", "valence_spin_splitting_meV": 0, "valence_spin_splitting_coefficient_α_eV_Å": 0, "conduction_split_off_energy_eV": 0.023, "conduction_spin_splitting_meV": 0, "conduction_spin_splitting_coefficient_α_eV_Å": 0}, "structure": {"cell": {"a": 10.089}, "sites": [["Cs", "8c", 0.25, 0.25, 0.25], ["Cu", "4a", 0, 0, 0], ["Sc", "4b", 0.5, 0.5, 0.5], ["Cl", "24e", 0.252, 0, 0]], "relaxed_in": "r²SCAN+rVV10", "starting_structure": "a calculated one from the Open Quantum Materials Database"}, "ground_state": {"method": "r²SCAN+rVV10", "program": "dft", "energy_above_hull_meV_per_atom": 23, "magnetic_order": "none"}, "notes_on_the_results": {"notes": ["Without the coupling, the conduction edge at Γ is a threefold level. With it, the edge there is fourfold, counting spins, and a twofold level lies 23 meV higher, which is the split-off energy.", "Without the coupling, the valence edge isn't a threefold level that lies clear of the other bands, so it gets no split-off energy."]}, "run_times": {"this_property": ["r²SCAN single point, 2 runs (10 atoms): 6 s (4×4×4 k-mesh) and 11 s (6×6×6 k-mesh) on 4 vCPUs (Intel Xeon).", "r²SCAN single point with band energies, 2 runs (10 atoms, 4×4×4 k-mesh): 9 s (bands at 5 k-points) and 10 s (bands at 20 k-points) on 4 vCPUs (Intel Xeon).", "r²SCAN+SOC single point with band energies (10 atoms, 4×4×4 k-mesh, with a search for the band edges over many further k-points): 6 s on 16 vCPUs (Intel Xeon).", "Together these used 4.0 vCPU-minutes."]}}